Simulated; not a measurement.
{"formula": "CaPd6Bi", "space_group": "P4/mmm", "property": "electric field gradients and quadrupole couplings", "method": {"name": "r²SCAN", "program": "our DFT code", "known_error": "In our tests on 74 crystals, 83 quadrupole couplings of various elements lay typically 10% from the measured ones, and within 25% four times in five, though small ones can be far off."}, "notes": ["The gradients are for atoms at rest. Vzz is the tensor's principal value of largest size. A coupling is the size of eQVzz/h, for the isotope's tabulated quadrupole moment Q (Stone, IAEA, INDC(NDS)-0833, 2021, and for Bi arXiv:2503.19488). A site's number counts its element's sites in the structure's order. The gradients are calculated with harder PAW data than usual, which can change the gradients at elements other than Bi by about a tenth.", "Spin–orbit coupling is left out, which can move the gradients at and beside Bi. In our tests it moved some heavy elements' by next to nothing, and Bi's in Bi₂Se₃ by over half."], "caution": "Some of these results are doubtful; see the notes after them.", "values": {"sites": {"Ca": {"Vzz_1e21_V_per_m2": -0.63, "asymmetry": 0.0, "isotope": "43Ca", "quadrupole_coupling_size_MHz": 0.622, "highest_NQR_line_MHz": 0.133}, "Pd1": {"Vzz_1e21_V_per_m2": -10.1, "asymmetry": 0.03, "isotope": "105Pd", "quadrupole_coupling_size_MHz": 161, "highest_NQR_line_MHz": 48.3}, "Pd2": {"Vzz_1e21_V_per_m2": -9.12, "asymmetry": 0.04, "isotope": "105Pd", "quadrupole_coupling_size_MHz": 146, "highest_NQR_line_MHz": 43.6}, "Bi": {"Vzz_1e21_V_per_m2": 4.41, "asymmetry": 0.0, "Vzz_axis": "along c", "isotope": "209Bi", "quadrupole_coupling_size_MHz": 45.0, "highest_NQR_line_MHz": 7.5}}}, "structure": {"cell": {"a": 5.736, "c": 4.147}, "sites": [["Ca", "1a", 0, 0, 0], ["Pd", "2f", 0, 0.5, 0], ["Pd", "4k", 0.2516, 0.2516, 0.5], ["Bi", "1c", 0.5, 0.5, 0]], "relaxed_in": "r²SCAN", "starting_structure": "a guess, made by putting other elements into another crystal's structure, and relaxing or resizing it with learned potentials"}, "ground_state": {"method": "r²SCAN", "program": "our DFT code", "energy_above_hull_meV_per_atom": 16, "magnetic_order": "none"}, "notes_on_the_results": {"notes": ["By Löwdin's projections, Bi's p orbital along the axis of Vzz holds 0.96 electrons, and the two across it 0.98 each on average. These counts move charge from anions to cations, so they compare only between sites with like neighbours, and to about 0.03 electron. In our tests an imbalance of under 0.2 electron followed the gradient poorly.", "The gradient at Pd1 and Pd2 is what is left of large parts that cancel. In our repeats of gradients over 0.3 × 10²¹ V/m² that passed our other checks, our DFT code's and VASP's sizes differed by over a quarter at 3 of 36 sites of Pd and 12 of 55 of Pt.", "At Ca, Pd1 and Pd2, a coarser mesh of k-points may change the gradient by up to a quarter, or by 0.04 × 10²¹ V/m² where it is small.", "The remaining notes are on the crystal's structure and ground state.", "The crystal lies 16 meV per atom above another structure of this formula, one from our own calculations in space group Fm-3m."]}, "run_times": {"this_property": ["Our DFT code, r²SCAN single point with electric field gradients (8 atoms, 2,744 k-points, 800 eV cutoff): 39 s on 16 vCPUs (AMD EPYC).", "Our DFT code, r²SCAN single point with electric field gradients (8 atoms, 1,408 k-points, 800 eV cutoff): 75 s on 4 vCPUs (AMD EPYC).", "Our DFT code, r²SCAN single point (8 atoms, 648 k-points): 27 s on 4 vCPUs (AMD EPYC).", "Together these used 17 vCPU-minutes."]}}